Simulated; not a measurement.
{"formula": "BaTe2", "space_group": "I4/mcm", "property": "point defect", "of": {"defect": "O on Te's site"}, "method": {"name": "r²SCAN+rVV10 supercell at one k-point, searched from several starting structures in PBEsol, corrected for its size, and set against HSE06's band edges", "program": "VASP 6.6.1, with our DFT code for the band edges and the permittivity, and pydefect 0.10.1 for the correction", "known_error": "This sort of defect wasn't checked systematically, but donors' levels deeper than 0.1 eV were 0.4 eV from measured ones on average, and anion vacancies' 0.6 eV; formation energies were 0.5 eV off for Schottky and Frenkel pairs, nearly all in halides, and a like calculation of neutral oxygen vacancies was 0.8 eV off."}, "notes": ["Charges from +2 to −2 were calculated, in a supercell of 48 atoms whose images lie 13.5 Å apart. There, at one mean-value k-point, away from Γ, VASP relaxed 15 defect structures with PBEsol, and then, with r²SCAN+rVV10, the best at each charge that the defect held. A relaxation stops, often at its first step in the second functional, once it is predicted to gain under 4 meV more in the first or 8 meV in the second, and that gain is counted. One that runs out of steps may have up to 50 meV left. The size correction (after Kumagai and Oba) uses a static permittivity of 9.6 to 11.8 by axis.", "O₂ is taken as no richer than at 1000 K and 1 bar, and all else is at 0 K.", "An electron that might trap itself beside it wasn't sought. Only the nearest neighbours are listed, so longer bonds may be left out.", "The remaining notes are on the crystal's structure and ground state.", "Without spin–orbit coupling, a narrow gap in r²SCAN+rVV10 of a compound of Sb, Te, Hg or Tl can be too wide as well as too narrow."], "caution": "The crystal's structure or ground state is in some doubt; see the notes after the results.", "values": {"host_band_gap_eV": 1.12, "stable_charges": [0, -2], "transition_levels": [{"charges": "0/-2", "above_valence_band_eV": 0.81, "below_conduction_band_eV": 0.31}], "formation_energy_with_fermi_level_at_valence_band_top_eV": {"0": 1.63, "-1": 2.59, "-2": 3.25}, "formation_energy_with_fermi_level_in_mid_gap_eV": 1.63, "growth_for_these_energies": {"favours_the_defect": "most", "chemical_potentials_from_elements_at_0_K_eV": {"O": -2.21, "Te": -0.07}, "in_equilibrium_with": ["solid BaTe from the Materials Project", "solid Ba₃TeO₆ (structure by analogy)"]}, "capture_of_a_carrier": {"charge_before": -2, "captures": "hole", "zero_phonon_line_eV": 0.66, "relaxation_energy_eV": 0.57, "mean_phonon_energy_meV": null, "huang_rhys_factor": null, "classical_barrier_to_nonradiative_capture_eV": null, "emission_peak_if_radiative_eV": null, "emission_width_at_300_K_eV": null}}, "structure": {"cell": {"a": 7.204, "c": 8.925}, "sites": [["Ba", "4a", 0, 0, 0.25], ["Te", "8h", 0.1368, 0.6368, 0]], "relaxed_in": "r²SCAN+rVV10", "starting_structure": "a calculated one from the Materials Project"}, "ground_state": {"method": "r²SCAN+rVV10", "program": "our DFT code", "energy_above_hull_meV_per_atom": 0, "magnetic_order": "none"}, "notes_on_the_results": {"notes": ["Aligned by the mean electrostatic potential, HSE06's valence-band top lies 0.22 eV below r²SCAN+rVV10's, and its conduction-band bottom 0.23 eV above r²SCAN+rVV10's, whose gap is 0.67 eV with the supercell's settings. These values leave out spin–orbit coupling, which narrows the ground state's gap by 0.05 eV. Unless it is said below, a deep level stays put while those edges move, so its depth changes by that edge's shift.", "The level (0/−2) takes more than one electron at once (negative U), and there the charge −1 lies 0.15 eV higher.", "At a charge of 0, it has 1 Te at 1.96 Å, where Te had 1 Te at 2.79 Å, and lies 1.3 Å off the site, and one Te atom has moved 1.4 Å towards the defect's site. At a charge of −2, it has 4 Ba at 2.61 to 2.85 Å, where Te had 1 Te at 2.79 Å (of which 1 Te is now 3.47 Å away), and lies 1.0 Å off the site, and 2 Ba atoms have moved 0.9 to 1.0 Å towards the defect's site.", "At a charge of −2 the defect can capture a hole from the valence-band top, which frees 0.66 eV. The atoms then rearrange, by 25.0 amu^½ Å in mass-weighted distance, and give 0.57 eV to phonons, so the emission peaks at 0.09 eV. Of that relaxation, 0.09 eV is the correction for the cell's size, mostly for the ions' polarisation beyond it. The motion and its forces are only those within the cell. An atom moves by 1.5 Å or more, so that distance is too long if a like site lies nearer. By the forces that set off that motion, the phonons' mean energy is 6 meV, and so the Huang–Rhys factor is 91. That makes the band 0.14 eV wide at half its height in the cold, and 0.41 eV at 300 K. The two states' parabolas cross 0.00 eV up, which is the classical barrier to capture without light. Any error in HSE06's gap passes into these energies. This capture is at the level (−1/−2), 0.66 eV above the valence-band top and 0.46 eV below the conduction-band bottom. That isn't among the levels above, since the state at a charge of −1 misses being stable by 0.15 eV where it comes nearest. In that state, with one unpaired electron and 84% of the atoms' spin on four Te, it has 1 Te at 1.96 Å, where Te had 1 Te at 2.79 Å, and lies 1.3 Å off the site, and one Te atom has moved 1.4 Å towards the defect's site. One pair of parabolas doesn't describe so long a move, so the phonons' energy, the Huang–Rhys factor and the barrier can't be trusted. By these energies so much of what the capture frees goes to phonons that it would hardly give light, so its peak and width are only for information. In our tests in GaN, this method's emission peaks were 0.15 to 0.9 eV too low.", "The remaining notes are on the crystal's structure and ground state.", "Learned potentials relaxed some other structures of this formula and put them higher, and DFT didn't calculate them, so one may still be lower."]}, "run_times": {"this_property": ["Our DFT code, r²SCAN single point, 2 runs (6 atoms): 7 s (75 k-points) and 7 s (192 k-points) on 4 vCPUs (AMD EPYC).", "Our DFT code, r²SCAN single point with band energies, 3 runs (6 atoms, 5×5×5 k-mesh): from 7 s (bands at 11 k-points) to 12 s (bands at 59 k-points) on 4 vCPUs (AMD EPYC), summing to 27 s.", "Our DFT code, HSE06 single point with band energies (6 atoms, 75 k-points, bands at 5 k-points): 80 s on 16 vCPUs (AMD EPYC).", "Our DFT code, r²SCAN DFPT Γ-point phonons, permittivity and Born charges with their ground state (6 atoms, 75 k-points, 7×7×7 k-mesh for the density and further k-points of its own for the field's response): 44 s on 16 vCPUs (AMD EPYC).", "pydefect, finite-size charge corrections, 16 runs: 2 to 3 s each on 4 vCPUs (AMD EPYC), summing to 33 s.", "Its runs, timed or not, include those on the perfect crystal, and any on an element, but not those behind its hull of competing phases."]}}